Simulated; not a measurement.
{"formula": "Na3AgO2", "space_group": "Ibam", "property": "point defect", "of": {"defect": "interstitial O"}, "method": {"name": "HSE06 supercell at one k-point, with the atoms held where r²SCAN left them after a search in PBEsol, and corrected for its size", "program": "VASP 6.6.1, with our DFT code for the band gap and the permittivities, and pydefect 0.10.1 for the correction"}, "notes": ["Charges from 0 to −2 were calculated, in a supercell of 60 atoms whose images lie 10.2 Å apart. There, at one mean-value k-point, away from Γ, VASP relaxed nine defect structures with PBEsol, and then, with r²SCAN, the best at each charge that the defect held. A relaxation stops, often at its first step in the second functional, once it is predicted to gain under 4 meV more in the first or 8 meV in the second, and that gain is counted. One that runs out of steps may have up to 50 meV left. The size correction (after Kumagai and Oba) uses a static permittivity of 6.8 to 7.1 by axis.", "Each charge's spin was chosen at a k-point that splits degenerate levels, and in PBEsol unless another came close there, so a higher one may be the true one. Only its likeliest places were calculated, so a lower one may have been missed. Only the nearest neighbours are listed, so longer bonds may be left out.", "The remaining notes are on the crystal's structure and ground state.", "r²SCAN puts Cu's and Ag's filled d levels too high, so such a compound's gap is typically 0.8 to 1.5 eV too narrow, and can close."], "caution": "The crystal's structure or ground state is in some doubt; see the notes after the results.", "structure": {"cell": {"a": 5.432, "b": 10.843, "c": 5.882}, "sites": [["Na", "4a", 0, 0, 0.25], ["Na", "8g", 0, 0.2604, 0.25], ["Ag", "4d", 0.5, 0, 0], ["O", "8j", 0.2258, 0.1353, 0]], "relaxed_in": "r²SCAN", "starting_structure": "a measured one from the Crystallography Open Database"}, "values": {"host_band_gap_eV": 2.28, "stable_charges": [0, -1], "further_charges_may_be_stable": true, "transition_levels": [{"charges": "0/-1", "above_valence_band_eV": 1.34, "below_conduction_band_eV": 0.93}]}, "ground_state": {"method": "r²SCAN", "program": "our DFT code", "energy_above_hull_meV_per_atom": 0, "magnetic_order": "none"}, "notes_on_the_results": {"notes": ["VASP then ran HSE06 on three of the defect's structures and on the perfect cell, with the atoms held. Those are the states that were stable in r²SCAN or might become so, and the hybrid hasn't tested any other charge. The valence-band top is the perfect cell's highest level, moved by r²SCAN's step from its k-point to the true top, and the gap of 2.3 eV is HSE06's by our DFT code.", "As the Fermi level rises through the gap, the defect's charge goes from 0 to −1. (0/−1) lies 1.34 eV above the valence-band top and 0.93 eV below the conduction-band bottom. No positive state was found to be stable in the gap.", "Counting from the valence-band top, the study from r²SCAN's energies, in the same gap, has (0/−1) at 0.93 eV.", "At a charge of −1, with one unpaired electron and 57% of the atoms' spin on one O, it has 1 Ag at 2.13 Å and 6 Na at 2.27 to 2.33 Å. At a charge of 0, it has 1 O at 1.49 Å, and one O atom has moved 0.7 Å away from it.", "No run was made at a positive charge, since the search stops where PBEsol shows no level of the defect's own for more holes, so such a state isn't ruled out.", "The remaining notes are on the crystal's structure and ground state.", "Learned potentials relaxed some other structures of this formula and put them higher, and DFT didn't calculate them, so one may still be lower."], "on_the_method": {"known_error": "This sort of defect wasn't checked systematically, but donors' levels deeper than 0.1 eV were 0.3 eV from measured ones on average, and anion vacancies' 0.5 eV."}}, "run_times": {"this_property": ["Our DFT code, r²SCAN single point (12 atoms, 72 k-points): 8 s on 4 vCPUs (AMD EPYC).", "Our DFT code, HSE06 single point with band energies (12 atoms, 75 k-points, bands at 1 k-point): 37 s on 16 vCPUs (AMD EPYC).", "Our DFT code, r²SCAN single point with band energies (12 atoms, 135 k-points, bands at 4 k-points): 12 s on 4 vCPUs (AMD EPYC).", "Our DFT code, r²SCAN DFPT Γ-point phonons, permittivity and Born charges with their ground state (12 atoms, 96 k-points, further k-points of its own for the field's response): 38 s on 16 vCPUs (AMD EPYC).", "pydefect, finite-size charge corrections, 8 runs: 2 to 3 s each on 4 vCPUs, summing to 17 s.", "Its runs, timed or not, include those on the perfect crystal, and the semilocal search for the defect's structures."]}}